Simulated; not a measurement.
{"title": "Selective deposition: MoCl₅ [molybdenum pentachloride] on a layer of the inhibitor BuSH [butanethiol] on hydroxylated monoclinic ZrO₂(-111), with 4.5 bridging OH per nm²", "layer": {"each_molecule_binds_by": "BuSH + OH* → C₄H₉S* + H₂O", "molecules_in_the_full_cell": 4, "molecules_per_nm2": 3.0, "note": "The layer is taken as given here, whether or not it would form and last at a process's temperature."}, "notation": "A star marks what is bound to the surface, and an inhibitor's group is written as its formula in square brackets.", "series": [{"series": "Selective deposition: MoCl₅ [molybdenum pentachloride] on a layer of BuSH [butanethiol] on each surface", "what_changes": "the surface"}, {"series": "Selective deposition: each precursor on a layer of BuSH [butanethiol] on hydroxylated monoclinic ZrO₂(-111), with 4.5 bridging OH per nm²", "what_changes": "the precursor"}, {"series": "Selective deposition: MoCl₅ [molybdenum pentachloride] on a layer of each inhibitor on hydroxylated monoclinic ZrO₂(-111), with 4.5 bridging OH per nm²", "what_changes": "the inhibitor"}], "method": {"slab": "The slab was cut from the bulk crystal, with 3 trilayers, of which the lowest is held. Water was split on it, at places that were sought with the learned potential PET-MAD and ranked in r²SCAN+rVV10. Its back has the same ending, which is held too. Learned potentials proposed the layer's packing. For this record DFT relaxed all but the 45 held atoms of the slab's 174 (Zr₃₆C₁₆H₄₄S₄O₇₄), in a periodic cell of 11.97 by 12.18 Å at 114° (1.33 nm²) that is 30 Å high. Those atoms and that height are the full layer's.", "dft": "Plane-wave PAW DFT, with a cutoff of 540 eV (around which the plane waves fade out), the Γ point alone, Gaussian smearing of 0.01 eV and a dipole correction. Each gas is one molecule in a box, at the same cutoff. Structures were converged on r²SCAN+rVV10's own forces, to 0.05 eV/Å, or at worst 0.1, unless a doubt says otherwise, by our optimiser, in which a learned potential only chooses the next point. Each energy is then a single point with a search for lower electronic states, magnetic ones included. The values in HSE06-D3(BJ), optB88-vdW and rev-vdW-DF2 are such single points on r²SCAN+rVV10's structures, and not those methods' own minima or saddles.", "search": "The structures were proposed by the potential PET-MAD (PET-MAD-S 1.6, learned from r²SCAN without spin), with D3(BJ) added. For binding, the whole precursor was dropped on the layer from up to 32 starts, and the lowest were briefly annealed with the layer. A reaction's own start counts as bound too, unless the potential's way in to it has a hump that would hinder it. A lower start behind such a hump is noted, or listed as a reaction if it binds by over 1.8 eV. Each search's energies count from the lowest, in DFT, of a few forms of the layer alone, among them any lower one that it had itself made. These reactions were searched, unless a note says otherwise: the sort that is fastest on the clean face and up to two others, at the roomiest places that the layer leaves, and the likeliest of a few sorts of attack on the inhibitor. For each, the precursor was lowered into the layer from up to 32 starts, held with its bonds half made, and annealed. The lowest structures were climbed to saddles, or scanned along those bonds. Where the top was low, the precursor was also drawn back out by stages, to look for a higher point on its way in. DFT then converged the best path's top and its products, but didn't follow the path between them. A saddle has a negative curvature in DFT along the reacting bonds, and may have soft unstable motions besides. Where none was reached, the top is a structure that springs held, without the springs' energy, which can lie above or below the true saddle. Where the way in has a top too, the values are for the one whose free energy at 500 K is estimated to be higher, and each rate takes whichever is higher by its own method and temperature. A second learned potential also annealed some of the best structures, and its structure is used where DFT found that clearly lower. A lower pose or path, or another reaction altogether, may exist.", "warnings": "The optimiser's points go through the program's interface for dynamics, which can warn of a trajectory's energy whenever the search jumps to an unrelated structure. A real change of electronic state at a given structure shows against its single point, and is then listed as a doubt.", "states": "All of these are r²SCAN+rVV10's, unless a key names another method. An atom's number is its place in the cell, and a bonded neighbour is any atom within about 1.3 times the sum of the covalent radii, which at a saddle can be a mere contact. Energies count from the surface before the step, with any arriving gas far away. Atoms' moments are Hirshfeld's. A slab's gap and edges are those of the whole thin slab at its k-points, surface states and underside included, so they aren't the material's own. The dipole is the whole cell's, and is positive where its positive end is on top. The room above a site is the mean distance to the inhibitors' nearest heavy atom from points 1.5, 3 and 4.5 Å above it, each counted up to 6 Å. Positions are those of the precursor and the atoms that hold it, with the vacuum along +z.", "rates": "Rates are by transition-state theory, from each named method's energies on r²SCAN+rVV10's structures, with a value for each temperature. The spread is the range of the methods' logarithms. rev-vdW-DF2 and optB88-vdW are close kin, so their agreement shows little. Gases are ideal, with their translation, rigid rotation, symmetry number and spin. Vibrations from the clean face are r²SCAN+rVV10's harmonic ones for the same sort of state without the inhibitor, so they leave out any entropy that crowding takes. Estimated vibrations come from a rule of ours, which turns a gas's rigid motions into soft vibrations and is fitted to calculated ones, so their prefactors are only typical ones. On 919 calculated states, most of them outside that fit, it misses the free energy's thermal part by 12% on average (about 13-fold in a rate at 280 °C), and by far more with bulky ligands, so it's shifted to match a like calculated state where there is one. Every site is taken to cover 0.2 nm², to match the calculated one, to ignore its neighbours and to trap each molecule that strikes it while it's empty. Desorption follows from that by detailed balance. “At once” marks a constant over kT/h, about 10¹³ s⁻¹, where this theory fails and no spread is given. A reaction's rate is how fast an unreacted site is converted for good, if that were its only reaction. A product can fall back until its by-product leaves, or until a further step uses it up, which is assumed to take a second. Only the time that a site spends unreacted is counted, so a rate can exceed that step's. The rate includes the wait for a molecule, so it can't exceed the collisions, and methods that all reach that limit may still differ on the barrier. Tunnelling, other conformers and a weakly bound molecule's free gliding are left out, so the spread isn't the whole error. These are single steps on an ideal face, and not rates of growth."}, "known_errors": ["This method's transition states missed our check against measurements: r²SCAN+rVV10 put 18 of 19, mostly of small molecules on silicon and metals, lower against the gas than experiments do, and was off by 0.38 eV on average (76% of their mean size, or 3.7 decades in a rate at 250 °C), and rev-vdW-DF2 by 0.30 eV (59%). A second check judged r²SCAN+rVV10's mean errors by pass marks that we fixed beforehand. Its measurements are mostly of small molecules, and its desorptions mostly of weakly bound ones, near 200 K. The 55 free-energy barriers to desorption from metals were 22% off, mostly too high, which passes, but is no better than guessing one value for all (rev-vdW-DF2 was 30% off, mostly too low, and misses). Without Au and Ag r²SCAN+rVV10's error is 32%, which would miss. The 31 on bare oxides and graphite were 18% off, which passes (rev-vdW-DF2 was 29% off, and misses). The 20 prefactors of desorption were 1.5 decades off, mostly too high, which only just passes, but is no better than guessing one value for all. The 16 free-energy barriers to a first reaction on metals were 26% off, mostly too low, which misses (rev-vdW-DF2 was 26% off, mostly too low, and misses). The 14 free-energy barriers to a layer's decomposition on metals were 51% off, mostly too high, which misses, and is no better than guessing one value for all (rev-vdW-DF2 was 50% off, and misses). The worst was four times too high, in a perfect layer that left its fragments no free site, and 3 more layers gave no value. The 10 chances that a precursor reacts at a collision were 4.2 decades off, too high in 8, which misses, and is no better than guessing one value for all (rev-vdW-DF2 was 4.0 decades off, too high in 8, and misses). About half of those references are our estimates from the dose that saturates a face, whereas the calculation is for its best site. The 12 chances that H₂ or CH₄ reacts at a collision with a metal were 1.6 decades off, too high in 12, which passes (rev-vdW-DF2 was 1.0 decades off, too high in 10, and passes). The 43 full layers' densities were 27% off, which misses. On metals the outcome was right for 42 of 43 molecules that react on heating, and 18 of 27 that leave whole, which misses. Another 5 of its slowest cases hadn't ended. No rate was checked for a precursor of Mo, Ru or Hf, on a native oxide, or for any precursor on a layer.", "The layer is one packing in a small periodic cell, on an ideal slab, and a missing molecule repeats in every cell. A real layer has a range of gaps, and boundaries and dirt, and can spread aside to make room. A co-reactant can also change it, as by hydrolysing a silane's remaining ligands. So these numbers don't say whether a real film grows. No barrier in a layer has been checked against a measurement.", "Forty cases on layers were searched again, from another seed and with twice the effort. In r²SCAN+rVV10, 76 bound states moved by 0.06 eV on average (5% of the binding), and three were lower by 0.2 to 0.9 eV. 126 reactions' tops moved by 0.15 eV (13% of their mean distance from the gas's level): 12 were lower by 0.2 to 1.3 eV, and 14 higher by 0.2 to 1.0. So the fastest rate at 250 °C moved over a hundredfold on 17 of 75 faces. Both searches share their potentials and their rules for sites, and can miss the same path.", "Outside the rates, energies are electronic ones, extrapolated to no smearing, with no zero-point, thermal or entropy terms and no spin–orbit coupling. They hold for this slab and coverage, and the slab's size wasn't varied for this case.", "These are calculated steps on ideal slabs, and no forecast of whether or where a film grows, even where the methods agree. A rule that we built on such steps called 22 of 50 published cases of selective deposition rightly (44%), where always saying “no selectivity” gets 25."], "on_the_full_layer": {"the_layer_alone": {"room_above_the_roomiest_site_Å": 3.0, "gap_eV": {"r²SCAN+rVV10": 3.17, "HSE06-D3(BJ)": 3.98}, "band_edges_from_the_vacuum_eV": {"r²SCAN+rVV10": {"highest_filled": -5.61, "lowest_empty": -2.44}, "HSE06-D3(BJ)": {"highest_filled": -6.06, "lowest_empty": -2.08}}, "dipole_e_Å": -0.24}, "binding": {"value": {"quantity": "adsorption energy of the whole precursor, which is negative where it binds", "eV": {"r²SCAN+rVV10": -2.35, "HSE06-D3(BJ)": -2.66, "optB88-vdW": -2.39, "rev-vdW-DF2": -2.1}, "agreement": "The slab's 4 methods with dispersion agree on the sign, and span 0.56 eV, or 24% of r²SCAN+rVV10's value."}, "held_by": "bonding of its Mo to an inhibitor's S and bonding of its Cl to the face's Zr", "shortest_distances_Å": {"its Cl to the face's Zr": 2.73, "its Mo to an inhibitor's S": 2.34}, "height_of_its_Mo_above_the_undisturbed_layer's_highest_heavy_atom_Å": -2.3, "bader_charge_of_the_bound_molecule_e": -0.55}, "reactions": [{"sort": "scission of its Mo–Cl bond", "equation": "MoCl₅ → MoCl₄* + Cl*", "outcome": "Its products didn't keep their bonds as DFT relaxed them."}, {"sort": "exchange of its Cl with the face's O–H", "equation": "O–H* + MoCl₅ → O–MoCl₄* + HCl"}, {"sort": "an attack at the S that anchors the inhibitor, with a ligand going to the face's Zr", "equation": "[C₄H₉S]* + MoCl₅ → Cl* + [C₄H₉S]MoCl₄"}], "rates": {"celsius": [250, 400, 550], "gas_pressure_Pa": 10, "log10_collisions_with_a_site_per_second": [4.1, 4.1, 4.0], "the_whole_molecule": {"vibrations": "estimated", "entropy_of_adsorption_J_per_mol_K_at_400_C_and_1_bar": -185, "desorption": {"log10_prefactor_per_second_at_400_C": 17.6, "arrhenius_activation_energy_eV_at_400_C": {"r²SCAN+rVV10": 2.21, "rev-vdW-DF2": 1.96, "optB88-vdW": 2.25, "HSE06-D3(BJ)": 2.52}, "log10_rate_constant_per_second": {"r²SCAN+rVV10": [-3.8, 1.0, 4.0], "rev-vdW-DF2": [-1.3, 2.9, 5.6], "optB88-vdW": [-4.2, 0.7, 3.7], "HSE06-D3(BJ)": [-6.8, -1.3, 2.1], "spread": [5.5, 4.2, 3.5]}}, "log10_share_of_sites_taken_if_it_did_not_react": {"r²SCAN+rVV10": [0.0, 0.0, -0.3], "rev-vdW-DF2": [0.0, 0.0, -1.5], "optB88-vdW": [0.0, 0.0, -0.2], "HSE06-D3(BJ)": [0.0, 0.0, 0.0], "spread": [0.0, 0.0, 1.5]}}, "reactions": [{"equation": "O–H* + MoCl₅ → O–MoCl₄* + HCl"}, {"equation": "[C₄H₉S]* + MoCl₅ → Cl* + [C₄H₉S]MoCl₄, where the inhibitor's group is in square brackets", "note": "Its energy rises all the way to its products, with no transition state.", "vibrations": "estimated", "log10_chance_that_a_colliding_molecule_reacts_before_it_leaves": {"r²SCAN+rVV10": [0.0, 0.0, 0.0], "rev-vdW-DF2": [0.0, 0.0, 0.0], "optB88-vdW": [0.0, 0.0, 0.0], "HSE06-D3(BJ)": [0.0, 0.0, 0.0], "spread": [0.0, 0.0, 0.0]}, "log10_rate_per_site_per_second_if_it_were_the_only_reaction": {"r²SCAN+rVV10": [3.8, 4.1, 4.0], "rev-vdW-DF2": [4.1, 4.1, 4.0], "optB88-vdW": [2.2, 4.1, 4.0], "HSE06-D3(BJ)": [0.3, 4.0, 4.0], "spread": [3.8, 0.1, 0.0]}}]}}, "on_the_layer_with_one_molecule_missing": {"the_layer_alone": {"room_above_the_roomiest_site_Å": 3.4, "gap_eV": {"r²SCAN+rVV10": 3.26, "HSE06-D3(BJ)": 4.08}, "band_edges_from_the_vacuum_eV": {"r²SCAN+rVV10": {"highest_filled": -5.57, "lowest_empty": -2.31}, "HSE06-D3(BJ)": {"highest_filled": -6.02, "lowest_empty": -1.94}}, "dipole_e_Å": -0.15}, "binding": {"value": {"quantity": "adsorption energy of the whole precursor, which is negative where it binds", "eV": {"r²SCAN+rVV10": -2.29, "HSE06-D3(BJ)": -2.58, "optB88-vdW": -2.31, "rev-vdW-DF2": -2.05}, "agreement": "The slab's 4 methods with dispersion agree on the sign, and span 0.53 eV, or 23% of r²SCAN+rVV10's value."}, "held_by": "bonding of its Mo to an inhibitor's S, bonding of its Cl to the face's Zr and hydrogen bonding of its Cl to the face's H", "shortest_distances_Å": {"its Cl to the face's Zr": 2.78, "its Mo to an inhibitor's S": 2.36}, "height_of_its_Mo_above_the_undisturbed_layer's_highest_heavy_atom_Å": -1.6, "bader_charge_of_the_bound_molecule_e": -0.49}, "reactions": [{"sort": "scission of its Mo–Cl bond", "equation": "MoCl₅ → MoCl₄* + Cl*"}, {"sort": "exchange of its Cl with the face's O–H", "equation": "O–H* + MoCl₅ → O–MoCl₄* + HCl"}, {"sort": "an attack at the S that anchors the inhibitor, with a ligand going to the face's Zr", "equation": "[C₄H₉S]* + MoCl₅ → Cl* + [C₄H₉S]MoCl₄", "outcome": "Its products lie above any top that was found, so it rises to them.", "doubts": ["Some of these results are doubtful; see the notes after them."], "values": [{"quantity": "reaction energy with its last product in the gas, from the layer and the gas apart", "eV": {"r²SCAN+rVV10": -0.73, "HSE06-D3(BJ)": -0.61, "optB88-vdW": -0.57, "rev-vdW-DF2": -0.69}, "agreement": "The slab's 4 methods with dispersion agree on the sign, and span 0.16 eV, or 22% of r²SCAN+rVV10's value."}], "states": [{"state": "the surface without what leaves", "energy_eV": -0.73, "lengths_Å": {"Cl164–Zr104": 3.16}, "bonded_neighbours_Å": {"Cl164": "Zr99 2.61, Zr104 3.16"}, "bader_charges_e": {"Zr104": 2.69, "Cl164": -0.74}, "gap_eV": {"r²SCAN+rVV10": 3.53, "HSE06-D3(BJ)": 4.41}, "dipole_e_Å": -0.22}], "positions_Å": {"the surface without what leaves": "O83 6.10 6.55 13.18; O87 3.33 7.35 13.44; Zr99 2.07 5.79 14.28; Zr104 5.05 7.29 14.72; O106 4.13 5.30 14.89; O109 6.52 8.91 14.79; O113 4.05 9.16 15.06; O116 6.74 6.34 15.74; Cl164 2.50 7.00 16.56"}, "notes_on_the_results": {"doubts": ["The surface without what leaves was built afresh from the undisturbed layer, which gave a lower form than the search's own. No path to that form was searched."]}}], "rates": {"celsius": [250, 400, 550], "gas_pressure_Pa": 10, "log10_collisions_with_a_site_per_second": [4.1, 4.1, 4.0], "the_whole_molecule": {"vibrations": "estimated", "entropy_of_adsorption_J_per_mol_K_at_400_C_and_1_bar": -185, "desorption": {"log10_prefactor_per_second_at_400_C": 17.6, "arrhenius_activation_energy_eV_at_400_C": {"r²SCAN+rVV10": 2.15, "rev-vdW-DF2": 1.91, "optB88-vdW": 2.17, "HSE06-D3(BJ)": 2.44}, "log10_rate_constant_per_second": {"r²SCAN+rVV10": [-3.2, 1.4, 4.4], "rev-vdW-DF2": [-0.8, 3.3, 5.9], "optB88-vdW": [-3.3, 1.3, 4.3], "HSE06-D3(BJ)": [-5.9, -0.7, 2.6], "spread": [5.1, 4.0, 3.3]}}, "log10_share_of_sites_taken_if_it_did_not_react": {"r²SCAN+rVV10": [0.0, 0.0, -0.5], "rev-vdW-DF2": [0.0, -0.1, -1.8], "optB88-vdW": [0.0, 0.0, -0.4], "HSE06-D3(BJ)": [0.0, 0.0, 0.0], "spread": [0.0, 0.1, 1.8]}}, "reactions": [{"equation": "MoCl₅ → MoCl₄* + Cl*"}, {"equation": "O–H* + MoCl₅ → O–MoCl₄* + HCl"}, {"equation": "[C₄H₉S]* + MoCl₅ → Cl* + [C₄H₉S]MoCl₄, where the inhibitor's group is in square brackets", "note": "Its energy rises all the way to its products, with no transition state.", "vibrations": "estimated", "log10_chance_that_a_colliding_molecule_reacts_before_it_leaves": {"r²SCAN+rVV10": [0.0, 0.0, 0.0], "rev-vdW-DF2": [0.0, 0.0, 0.0], "optB88-vdW": [0.0, 0.0, 0.0], "HSE06-D3(BJ)": [0.0, 0.0, 0.0], "spread": [0.0, 0.0, 0.0]}, "log10_rate_per_site_per_second_if_it_were_the_only_reaction": {"r²SCAN+rVV10": [4.1, 4.1, 4.0], "rev-vdW-DF2": [4.1, 4.1, 4.0], "optB88-vdW": [3.8, 4.1, 4.0], "HSE06-D3(BJ)": [1.8, 4.1, 4.0], "spread": [2.3, 0.0, 0.0]}}]}}, "notes_on_the_results": {"doubts": ["Every OH bridges two Zr, whereas half of those on the like face of HfO₂ are terminal, so the two differ in their sites as well as their cation."]}, "run_times": ["annealing of the layer with the learned potential PET-MAD and D3(BJ), 2 runs (162 to 174 atoms): 371 to 385 s each on 16 vCPUs (Intel Xeon).", "search for the precursor's poses on the layer with the learned potential PET-MAD and D3(BJ), 2 runs (168 to 180 atoms): 610 to 738 s each on 16 vCPUs (AMD EPYC).", "search for the precursor's reaction in the layer with the learned potential PET-MAD and D3(BJ), 6 runs (168 to 180 atoms): 2,131 to 4,087 s each on 16 vCPUs (AMD EPYC).", "r²SCAN+rVV10 relaxation of a molecule in the DFT code, with the learned potential PET-MAD choosing the steps, 2 runs (2 to 6 atoms): 15 to 104 s each on 8 vCPUs (AMD EPYC).", "r²SCAN+rVV10 single point of a molecule in the DFT code, with a search for lower electronic states, 2 runs (2 to 6 atoms): 16 to 59 s each on 8 vCPUs (AMD EPYC).", "r²SCAN+rVV10 relaxation, with the learned potential PET-MAD choosing the steps, 32 runs (149 to 180 atoms): 30 to 1,069 s each on 16 vCPUs (AMD EPYC, Intel Xeon).", "anneals by molecular dynamics, and relaxations with a learned potential, and not DFT, 10 runs (168 to 180 atoms): 73 to 199 s each on one shared H100.", "r²SCAN+rVV10 single point, with a search for lower electronic states, 21 runs (149 to 180 atoms): 112 to 998 s each on 16 vCPUs (AMD EPYC, Intel Xeon).", "r²SCAN+rVV10 search for a saddle in the DFT code, with the learned potential PET-MAD choosing the steps, 4 runs (168 to 180 atoms): 710 to 2,288 s each on 16 vCPUs (AMD EPYC, Intel Xeon).", "r²SCAN+rVV10 held relaxation, with the learned potential PET-MAD choosing the steps, 8 runs (168 to 180 atoms): 208 to 681 s each on 16 vCPUs (AMD EPYC, Intel Xeon).", "r²SCAN+rVV10 relaxation of a molecule in the DFT code, with the learned potential PET-MAD choosing the steps, 2 runs (19 atoms): 193 to 526 s each on 16 vCPUs (Intel Xeon).", "r²SCAN+rVV10 single point of a molecule in the DFT code, with a search for lower electronic states, 2 runs (19 atoms): 47 to 54 s each on 16 vCPUs (AMD EPYC).", "rev-vdW-DF2 single point, with a search for lower electronic states, 6 runs (149 to 174 atoms): 61 to 1,796 s each on 16 vCPUs (AMD EPYC, Intel Xeon).", "optB88-vdW single point, with a search for lower electronic states, 6 runs (149 to 174 atoms): 52 to 168 s each on 16 vCPUs (AMD EPYC, Intel Xeon).", "HSE06-D3(BJ) single point, with a search for lower electronic states (174 atoms): 21 s on one H100.", "rev-vdW-DF2 single point of a molecule in the DFT code, with a search for lower electronic states, 2 runs (2 to 6 atoms): 15 to 35 s each on 8 vCPUs (AMD EPYC).", "optB88-vdW single point of a molecule in the DFT code, with a search for lower electronic states, 2 runs (2 to 6 atoms): 11 to 36 s each on 8 vCPUs (AMD EPYC).", "HSE06-D3(BJ) single point of a molecule in the DFT code, with a search for lower electronic states (6 atoms): 16 s on one H200.", "HSE06-D3(BJ) single point of a molecule in the DFT code, with a search for lower electronic states (2 atoms): 14 s on 8 vCPUs (AMD EPYC).", "rev-vdW-DF2 single point of a molecule in the DFT code, with a search for lower electronic states, 2 runs (19 atoms): 48 to 130 s each on 16 vCPUs (AMD EPYC, Intel Xeon).", "optB88-vdW single point of a molecule in the DFT code, with a search for lower electronic states, 2 runs (19 atoms): 53 to 67 s each on 16 vCPUs (AMD EPYC, Intel Xeon).", "HSE06-D3(BJ) single point of a molecule in the DFT code, with a search for lower electronic states (19 atoms): 24 s on one H100.", "rev-vdW-DF2 single points on 8 structures in the DFT code, with a search for lower electronic states, 2 runs (168 to 180 atoms): 1,406 to 4,300 s each on 16 vCPUs (Intel Xeon).", "optB88-vdW single points on 8 structures in the DFT code, with a search for lower electronic states, 2 runs (168 to 180 atoms): 1,056 to 3,104 s each on 16 vCPUs (AMD EPYC, Intel Xeon).", "HSE06-D3(BJ) single points on 8 structures in the DFT code, with a search for lower electronic states, 2 runs (168 to 180 atoms): 4,803 to 8,973 s each on 16 vCPUs (AMD EPYC, Intel Xeon).", "HSE06-D3(BJ) single point, with a search for lower electronic states (162 atoms): 26 s on one H200.", "HSE06-D3(BJ) single point of a molecule in the DFT code, with a search for lower electronic states (19 atoms): 190 s on 16 vCPUs (Intel Xeon).", "HSE06-D3(BJ) single point, with a search for lower electronic states, 4 runs (149 to 168 atoms): 415 to 1,475 s each on 16 vCPUs (AMD EPYC, Intel Xeon).", "ωB97M-V single point, with a search for lower electronic states, 3 runs (149 to 161 atoms): 1,324 to 1,669 s each on 16 vCPUs (AMD EPYC)."]}